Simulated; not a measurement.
{"formula": "NiInCr4Se8", "space_group": "F-43m", "property": "a calculation that gave no result", "of": {"calculation": "the electrons' response", "settings": {"functional": "hse06"}}, "method": {"name": "the electrons' response in HSE06, for the crystal as relaxed in r²SCAN", "program": "dft"}, "notes": ["The remaining notes are on the crystal's structure and ground state.", "r²SCAN's large moments can open a gap in a chalcogenide or pnictide of Fe, Co or Ni that is really a metal, as FeSe is, though a real gap may also be over twice as wide.", "r²SCAN can choose the wrong magnetic order, or give one to a crystal that really has none."], "caution": "The crystal's structure or ground state is in some doubt; see the notes after the results.", "structure": {"cell": {"a": 10.596}, "sites": [["Ni", "4a", 0, 0, 0], ["In", "4c", 0.25, 0.25, 0.25], ["Cr", "16e", 0.6304, 0.6304, 0.6304], ["Se", "16e", 0.3895, 0.3895, 0.3895], ["Se", "16e", 0.8693, 0.8693, 0.8693]], "relaxed_in": "r²SCAN", "starting_structure": "a calculated one, made by putting other elements into a structure from the Materials Project or the Crystallography Open Database and relaxing it with the learned potential PET-OMat"}, "ground_state": {"method": "r²SCAN", "program": "dft", "energy_above_hull_meV_per_atom": 0, "magnetic_order": "antiferromagnetic"}, "notes_on_the_results": {"notes": ["It was stopped before it finished.", "The remaining notes are on the crystal's structure and ground state.", "In its magnetic order, a distortion strains the crystal by up to 1.8% and shifts atoms by up to 0.07 Å, which is averaged out in the structure that is given."]}, "run_times": {"this_calculation": ["HSE06 single point (28 atoms, 3×3×3 k-mesh, spin-polarised): 72 s on 16 vCPUs (AMD EPYC 9R45).", "HSE06 DFPT permittivity and Born charges with their ground state, unfinished (28 atoms, 3×3×3 k-mesh, spin-polarised): 10 h on 32 vCPUs (AMD EPYC).", "Together these used 320 vCPU-hours."]}}